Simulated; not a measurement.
{"formula": "LuFe2O4", "space_group": "C2/m", "property": "magnetic ordering temperature, exchange couplings and magnons", "method": {"name": "r²SCAN linear response, with a classical Monte Carlo", "program": "The DFT code and UppASD 6.0.2", "known_error": "For each of ten metals of 3d elements in our tests, it gave too high an ordering temperature, by a factor of up to two, and for SrFeO₃ by four."}, "notes": ["These values belong to the calculated collinear order, which may well not be the real one, and another order would have others.", "The spins are turned slightly, with all the electrons free to relax, and the energy is mapped on E = −Σ J e·e over pairs of unit vectors, so a positive J favours parallel spins.", "The response is on a k-mesh of 540 points, with 152 empty bands and a smearing of 0.1 eV.", "The response leaves out the U with which the crystal was relaxed.", "The model leaves out anisotropy, which can hold a collinear order against a small gain.", "The Curie–Weiss temperature is much rougher than an ordering temperature, and can have the wrong sign where couplings compete.", "A coupling's neighbours are the number of such pairs that an atom of its first site has, on average.", "An element's sites are numbered as they come in the structure.", "The remaining notes are on the crystal's structure and ground state.", "r²SCAN+U can choose the wrong magnetic order, or give one to a crystal that really has none.", "With a U, an order of the d orbitals can distort a crystal far more than it really does."], "caution": "Some of these results are doubtful; see the notes after them.", "values": {"neel_temperature_K": null, "mean_field_temperature_K": null, "curie_weiss_temperature_K": -52, "model_keeps_the_order": false, "magnon_bandwidth_meV": null, "mean_spins_with_what_they_induce_μB": {"Fe": 4.36}, "chief_couplings": [{"pair": "Fe–Fe", "distance_Å": 3.09, "neighbours": 2, "spins": "parallel", "J_meV": 34.9}, {"pair": "Fe–Fe", "distance_Å": 3.12, "neighbours": 1, "spins": "opposed", "J_meV": 9.5}, {"pair": "Fe–Fe", "distance_Å": 3.45, "neighbours": 6, "spins": "67% opposed", "J_meV": -13.3}, {"pair": "Fe–Fe", "distance_Å": 4.61, "neighbours": 1, "spins": "opposed", "J_meV": -2.4}, {"pair": "Fe–Fe", "distance_Å": 5.77, "neighbours": 2, "spins": "parallel", "J_meV": -3.1}, {"pair": "Fe–Fe", "distance_Å": 5.97, "neighbours": 4, "spins": "opposed", "J_meV": 1.1}, {"pair": "Fe–Fe", "distance_Å": 5.97, "neighbours": 2, "spins": "parallel", "J_meV": -0.3}, {"pair": "Fe–Fe", "distance_Å": 6.31, "neighbours": 1, "spins": "parallel", "J_meV": -0.49}, {"pair": "Fe–Fe", "distance_Å": 6.31, "neighbours": 2, "spins": "opposed", "J_meV": -0.29}]}, "structure": {"cell": {"a": 5.972, "b": 3.451, "c": 8.577, "beta": 103}, "sites": [["Lu", "2a", 0, 0, 0], ["Fe", "4i", 0.2152, 0, 0.6418], ["O", "4i", 0.1294, 0, 0.3851], ["O", "4i", 0.2938, 0, 0.877]], "relaxed_in": "r²SCAN+U (U = 2.5 eV on Fe)", "starting_structure": "a calculated one from the Materials Project"}, "measured": ["The measured Curie temperature is about 240 K, perhaps with a slight excess of oxygen, from the magnetic susceptibility, on a single crystal (Gaw et al., arXiv:1406.7418, 2014)."], "ground_state": {"method": "r²SCAN+U", "program": "dft", "energy_above_hull_meV_per_atom": 52, "magnetic_order": "antiferromagnetic"}, "notes_on_the_results": {"notes": ["An oxide or a halide without a gap is often a false metal, whose couplings can be far from the real crystal's.", "In this calculation it is a metal. The moment on O1 (0.14 μB) counts as induced, and not as a spin.", "All of one atom's couplings add up to: Fe +85.5 meV. In such a sum each counts as positive where it favours this order. The model fades them out between 7 and 14 Å, and each sum is of the faded ones, though the chief couplings are given whole. In the model, parallel spins lie 49 meV per spin above this order, with the structure held.", "Cooled in UppASD, the model ends in a spiral or canted state, 3.7 meV per spin below this order. That gain is 7.9% of the cooled state's energy. In that state the Fe–Fe pairs at 3.09 Å that are parallel in this order have a mean cosine of +0.81, and the Fe–Fe pairs at 3.45 Å that are parallel in this order have a mean cosine of +0.31.", "In a classical Monte Carlo (UppASD) the cooled state orders at 133 K, against 358 K in mean field. Since that state isn't the collinear order that was calculated, neither of its temperatures is given as a value. Couplings from small turns may not hold so far from the calculated order, so they suggest only that turning some spins would lower it. In one direction its order has next to no stiffness, since its layers or chains are hardly coupled or since couplings cancel, and a lone layer or chain of such spins never quite orders. So the Monte Carlo's figure is only an estimate: the temperature at which the order spreads across the finite sample that was simulated, or across one of its layers. Whether and where the real crystal orders would depend on its anisotropy and on quantum fluctuations, which are left out.", "The remaining notes are on the crystal's structure and ground state.", "The crystal's structure is within 0.1 Å of space group R-3m.", "The crystal's relaxation began in space group R-3m with 7 atoms in the primitive cell, and didn't keep that symmetry.", "Another structure of this formula, one from the Materials Project in space group P-1, lies 31 meV per atom below the crystal.", "The lowest calculated mixture of competing phases rests on the fitted energy of Fe, with which that metal's compounds are usually off by 0.1 eV for each of its atoms, and seldom by over 0.3. Alloys and other metal-rich compounds of Fe are left out in r²SCAN+U, and one of them might lower the mixture.", "The crystal comes out as a metal with its U, which suits insulators: a U favours moments, and an order of charges or orbitals that would open a gap can be missed."]}, "run_times": {"this_property": ["r²SCAN single point (14 atoms, 96 k-points, spin-polarised, light settings): 47 s on 16 vCPUs (AMD EPYC).", "r²SCAN single point with exchange couplings (14 atoms, 540 k-points, spin-polarised): 86 min on 32 vCPUs (AMD EPYC).", "UppASD, classical Heisenberg Monte Carlo temperature scan with the model's ground state (4 spins and 530 couplings per cell, supercells of some thousands of spins): 43 s on 16 vCPUs (AMD EPYC).", "Together these used 46 vCPU-hours."]}}